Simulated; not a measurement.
{"formula": "InAlCl4", "space_group": "Pnma", "property": "electronic permittivity and Born charges", "method": {"name": "HSE06 perturbation theory, with the ions held, on the structure from r²SCAN+rVV10", "program": "dft", "known_error": "In our tests of HSE06 on 19 crystals without moments, the electronic permittivity was typically 2% from the measured one, and at worst 35% too low."}, "notes": ["The indices and the reflectance, at normal incidence, hold well below the gap and above the vibrations, and the polarisability is by Clausius and Mossotti's relation. A single permittivity is a mean over directions, and the single index and the reflectance follow from the mean electronic permittivity. The principal indices are listed lowest first, and the birefringence is their spread.", "Tensors have x along a and y in the plane of a and b, and a Born tensor is that of the atom at its site's listed position, with a row for each direction of the field. An element's sites are numbered in the structure's order.", "The structure's stability wasn't tested in HSE06.", "The remaining notes are on the crystal's structure and ground state.", "The gap of a halide in r²SCAN+rVV10 is typically 25 to 35% too narrow, by our tests."], "caution": "The crystal's structure or ground state is in some doubt; see the notes after the results.", "values": {"electronic_permittivity": 3.07, "refractive_index": 1.75, "principal_refractive_indices": [1.731, 1.743, 1.782], "birefringence": 0.051, "reflectance_below_the_gap": 0.075, "electronic_polarisability_Å3_per_formula_unit": 16.5, "electronic_permittivity_tensor": [[3.17, 0, 0], [0, 3.04, 0], [0, 0, 3.0]], "born_charges_e": [{"site": "In", "mean": 1.87, "tensor": [[2.3, 0, 0.12], [0, 1.65, 0], [-0.01, 0, 1.65]]}, {"site": "Al", "mean": 2.58, "tensor": [[2.47, 0, 0.08], [0, 2.86, 0], [-0.09, 0, 2.4]]}, {"site": "Cl1", "mean": -1.08, "tensor": [[-1.11, 0, 0.38], [0, -0.77, 0], [0.32, 0, -1.35]]}, {"site": "Cl2", "mean": -1.04, "tensor": [[-1.33, 0, 0.53], [0, -0.71, 0], [0.54, 0, -1.08]]}, {"site": "Cl3", "mean": -1.16, "tensor": [[-1.17, 0.08, 0.04], [0.09, -1.51, 0.35], [0.07, 0.34, -0.81]]}]}, "structure": {"cell": {"a": 10.509, "b": 6.948, "c": 9.265}, "sites": [["In", "4c", 0.2013, 0.25, 0.2249], ["Al", "4c", 0.0667, 0.25, 0.6874], ["Cl", "4c", 0.2406, 0.25, 0.566], ["Cl", "4c", 0.4014, 0.25, 0.9473], ["Cl", "8d", 0.0667, 0.0011, 0.8247]], "relaxed_in": "r²SCAN+rVV10", "starting_structure": "a measured one from the Crystallography Open Database"}, "ground_state": {"method": "r²SCAN+rVV10", "program": "dft", "energy_above_hull_meV_per_atom": 0, "magnetic_order": "none"}, "notes_on_the_results": {"notes": ["The remaining notes are on the crystal's structure and ground state.", "Its volume ends 5% smaller than in the measured structure from which it began, which is beyond the usual error."]}, "run_times": {"this_property": ["HSE06 single point (24 atoms, 4 k-points): 61 s on 16 vCPUs (Intel Xeon).", "HSE06 DFPT permittivity and Born charges with their ground state (24 atoms, 4 k-points, further k-points of its own for the field's response): 2.5 min on 16 vCPUs (Intel Xeon).", "Together these used 55 vCPU-minutes."]}}